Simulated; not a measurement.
{"property": "formation energy and charge levels of a defect in a 2D semiconductor or insulator", "host": "monolayer MoS₂ (2H)", "formula": "MoS2", "defect": "C on a site of S beside a vacancy on a site of S across the layer", "symbol": "C_S–v_S(across)", "series": ["Atoms on a site of S, beside a vacancy on a site of S across the layer, in monolayer MoS₂, with what is put in changing", "Monolayers with C on the site of an anion beside a vacancy on the site of an anion across the layer, with the host changing"], "method": "Plane-wave PAW DFT in our DFT code, on a free-standing monolayer that repeats only in its plane, with no symmetry and no vibrations. r²SCAN+rVV10 made 72 rough relaxations in a cell of 48 sites at one k-point, from different sites, remade bonds, random moves and net spins, and from the lowest neutral shapes among 120 relaxations in the learned potential PET-MAD and in another. r²SCAN+rVV10 relaxed the lowest few at each charge in the main cell of 108 sites at Γ, and HSE06, which has no dispersion here, relaxed the lowest few of those, and each charge's shape at the next. r²SCAN+rVV10 also tried HSE06's lowest. rev-vdW-DF2 relaxed only r²SCAN+rVV10's lowest, or failing that HSE06's. Each of these three functionals has its own lattice, which is held. Forces were brought under 0.025 eV/Å. The charges from −2 to +2 were tried. The screened hybrid is a single point on HSE06's structure. It is r²SCAN with a share of exact exchange that follows the sheet's calculated screening, from 6% at short range to 100% at long range. Spin–orbit coupling is only in the values that name it, which are single points with any moment along the normal. Each listed charge's lowest state in the main cell was tested by our DFT code's search for lower electronic states. A charged cell is corrected to a lone defect by our own form of the dielectric-slab correction (after Komsa and others, Phys. Rev. X 4, 031044), with r²SCAN+rVV10's static polarisabilities and the far atoms' potentials.", "lab_check_and_known_error": "This kind missed its lab check for levels, sites and ionisation energies, and passed it for the type of doping. The levels were measured by tunnelling in Mo and W dichalcogenides on substrates, while these sheets are free, and are themselves uncertain by 0.1 to 0.35 eV. With spin–orbit shifts added, HSE06's one-electron levels missed 21 measured depths by 0.30 eV on average (14% of the gap, against a mark of 10%), mostly by being shallower, and ordered 87% of clearly different pairs rightly. Its charge transition levels missed 12 by 0.29 eV (15%), the screened hybrid's by 0.27 (14%), and both ordered only 55% rightly. HSE06 had the measured type of doping in 24 of 26 cases, and the site, shape or spin in 10 of 14, some of them measured on thicker crystals, and two hosts' ionisation energies missed by 3% on average. Before doubtful measurements were set aside those were 25 of 29, 10 of 15 and, for three hosts, 6%. No formation energy was checked against a measurement. In r²SCAN+rVV10, and mostly in Mo and W dichalcogenides, a cell about twice as large moved formation energies and levels by 0.02 eV on average (under 1% of the mean energy or gap), though a shallow carrier's can move by 0.2. In that functional VASP repeated 49 formation energies to 0.02 eV on average (0.7% of their mean size), and 99 levels to under 0.01 eV (0.3% of the gap). In 59 cases from across this kind, a search with three times the starts found an HSE06 state that was over 0.1 eV lower (4% of a typical gap) at 10 of 195 charges, by up to 0.85 eV, though at none in a Mo or W dichalcogenide.", "definitions": "A defect counts as named while its guests stay near their sites and no other atom leaves its own by most of a bond. Other defects of the same atoms, such as swaps, weren't searched in full. Charge transition levels are thermodynamic, between the lowest shapes and spins found at each charge, and include the weakly screened energy of charging a sheet in vacuum. Of the band gaps, only the screened hybrid's and G₀W₀'s have that energy too, so a level just beyond another method's edge (a negative depth) can be inside a free sheet's gap. The screened hybrid's depths can be a few tenths of an eV too large, as its gap is mostly wider than G₀W₀'s and lacks spin–orbit coupling. A substrate or a dielectric would narrow the gap, and make donors and acceptors shallower. A carrier spreads over the cell if its mean weight on the outer half of the atoms is over 60% of that on all. A charge that is only such a carrier isn't counted, and a method that doesn't hold a charge has no value for its levels. A defect that is positive at mid-gap acts as a donor, and one that is negative as an acceptor, while a neutral one may still be a deep trap. There two charges are given where a level lies within 0.1 eV, and a neutral defect's spread carrier counts as given up. The screening length is 2π times the in-plane polarisability. One-electron levels are Kohn–Sham eigenvalues above that method's valence band, aligned by the far atoms with no charge correction. They're among the ten bands on either side of the last filled one, less those that spread over the cell. Without spin or spin–orbit coupling each holds two electrons. HSE06's solid reservoirs have r²SCAN+rVV10's cells, which are scaled to its own minimum unless they hold layers, chains or molecules. In a limit that is rich in one of the host's elements, the monolayer sets the other's, and no further compound is considered. A method in which the monolayer is unstable against its elements has no such limits. Heights count from the bent sheet, and nearest atoms are in Å from the defect's middle, with z along the normal. Moments are Hirshfeld's. A small v is a vacancy.", "notes": ["In HSE06 the level to the charge +2 lies well inside the valence band, and isn't listed.", "In HSE06 the level to the charge -2 lies well inside the conduction band, and isn't listed."], "host_values": {"lattice_constants_Å": {"HSE06": [3.15], "r²SCAN+rVV10": [3.172], "rev-vdW-DF2": [3.17]}, "bonds_in_HSE06_Å": {"Mo–S": [2.39]}, "band_gap_eV": {"HSE06": 2.22, "screened hybrid": 2.75, "r²SCAN+rVV10": 1.77, "rev-vdW-DF2": 1.73, "r²SCAN+rVV10 with spin–orbit coupling": 1.73, "G₀W₀ from r²SCAN, on HSE06's structure": 2.49}, "valence_band_from_the_vacuum_eV": {"HSE06": -6.38, "screened hybrid": -6.66, "r²SCAN+rVV10": -6.16, "rev-vdW-DF2": -6.16, "r²SCAN+rVV10 with spin–orbit coupling": -6.12}, "static_screening_length_in_r²SCAN+rVV10_Å": 42.2, "formation_energy_eV_per_formula_unit": {"HSE06": -2.92, "r²SCAN+rVV10": -2.78, "rev-vdW-DF2": -2.68}}, "formation_energy_when_neutral_eV": {"from graphite and α-S": {"HSE06": 5.57, "r²SCAN+rVV10": 5.56, "rev-vdW-DF2": 5.44}, "on the two limits": "They are lower bounds, since a guest's own compounds with the host's elements may form first, which can raise them by several eV.", "Mo-rich, with C from graphite": {"HSE06": 2.65, "r²SCAN+rVV10": 2.78, "rev-vdW-DF2": 2.76}, "S-rich, with C from graphite": {"HSE06": 5.57, "r²SCAN+rVV10": 5.56, "rev-vdW-DF2": 5.44}}, "energy_to_part_it_into_its_two_neutral_defects_eV": {"HSE06": 1.32, "r²SCAN+rVV10": 1.29, "rev-vdW-DF2": 1.13}, "charge_with_the_Fermi_level_at_mid_gap": {"HSE06": "0", "screened hybrid": "0", "r²SCAN+rVV10": "0", "rev-vdW-DF2": "0"}, "charges_stable_within_the_gap": {"HSE06": [0, -1], "screened hybrid": [1, 0, -1]}, "charge_transition_levels": [{"transition": "(+1/0)", "from_the_vacuum_eV": {"HSE06": -6.5, "screened hybrid": -6.46, "r²SCAN+rVV10": -6.4, "rev-vdW-DF2": -6.43, "r²SCAN+rVV10 with spin–orbit coupling": -6.39}, "above_the_valence_band_eV": {"HSE06": -0.12, "screened hybrid": 0.2, "r²SCAN+rVV10": -0.24, "rev-vdW-DF2": -0.27, "r²SCAN+rVV10 with spin–orbit coupling": -0.27}, "below_the_conduction_band_eV": {"HSE06": 2.34, "screened hybrid": 2.55, "r²SCAN+rVV10": 2.0, "rev-vdW-DF2": 2.0, "r²SCAN+rVV10 with spin–orbit coupling": 2.0}}, {"transition": "(0/-1)", "from_the_vacuum_eV": {"HSE06": -4.61, "screened hybrid": -4.6, "r²SCAN+rVV10": -4.61, "rev-vdW-DF2": -4.59, "r²SCAN+rVV10 with spin–orbit coupling": -4.61}, "above_the_valence_band_eV": {"HSE06": 1.77, "screened hybrid": 2.06, "r²SCAN+rVV10": 1.55, "rev-vdW-DF2": 1.57, "r²SCAN+rVV10 with spin–orbit coupling": 1.51}, "below_the_conduction_band_eV": {"HSE06": 0.45, "screened hybrid": 0.69, "r²SCAN+rVV10": 0.22, "rev-vdW-DF2": 0.16, "r²SCAN+rVV10 with spin–orbit coupling": 0.22}}], "agreement_of_the_methods": "HSE06, r²SCAN+rVV10 and rev-vdW-DF2 agree on the sign of the formation energy from the elements, and span 0.13 eV, or 2% of the largest. HSE06, screened hybrid, r²SCAN+rVV10 and rev-vdW-DF2 agree on its charge at mid-gap. From the vacuum, the 4 functionals' (+1/0) levels span 0.10 eV, or 5% of HSE06's gap. From the vacuum, the 4 functionals' (0/-1) levels span 0.02 eV, or 1% of HSE06's gap.", "states": [{"charge": 1, "method": "HSE06", "net_spin_μB": 1, "structure": "One C lies 1.02 Å inwards and 0.07 Å sideways from a site of S, with 3 Mo at 1.91 and 1.95 (×2) Å. A site of S is empty, and around it Mo–Mo is 3.15 and 3.26 (×2) Å, against 3.15 Å in the perfect sheet. The two sites are 3.10 Å apart, one above the other.", "largest_moments_μB": ["Mo 0.28", "Mo 0.28", "Mo 0.08", "Mo 0.08"], "Bader_charges_e": ["C -1.21"], "one_electron_levels_in_the_gap_eV": {"HSE06": ["1.50: up, empty, 67% on Mo, 29% on S", "1.54: up, empty, 68% on Mo, 29% on S", "0.54: down, empty, 63% on Mo, 29% on S, 8% on C", "1.53: down, empty, 68% on Mo, 29% on S", "1.71: down, empty, 68% on Mo, 29% on S"], "r²SCAN+rVV10 with spin–orbit coupling": ["0.19: empty", "0.97: empty", "1.03 (×2): empty", "1.15: empty"]}, "charge_correction_eV": 0.76, "nearest_atoms": ["C 0.00 -0.03 0.52", "Mo 0.00 -1.85 -0.05", "Mo 1.58 1.00 0.01", "Mo -1.58 1.00 0.01", "S 3.11 0.04 -1.54", "S -3.11 0.04 -1.54", "S 3.11 0.06 1.55", "S -3.11 0.06 1.55", "S 1.53 -2.70 1.55", "S -1.53 -2.70 1.55", "S -1.59 2.75 1.57", "S 1.59 2.75 1.57", "S -1.57 2.76 -1.56", "S 1.56 2.76 -1.56", "S 1.58 -2.70 -1.58", "S -1.58 -2.70 -1.58", "Mo 3.12 -1.78 0.01", "Mo -3.12 -1.78 0.01"]}, {"charge": 0, "method": "HSE06", "net_spin_μB": 0, "structure": "One C lies 0.90 Å inwards from a site of S, with 3 Mo at 1.94 Å. A site of S is empty, and around it Mo–Mo is 3.17 Å, against 3.15 Å in the perfect sheet. The two sites are 3.10 Å apart, one above the other.", "Bader_charges_e": ["C -1.18"], "one_electron_levels_in_the_gap_eV": {"HSE06": ["1.82 (×2): empty, 69% on Mo, 29% on S"], "r²SCAN+rVV10 with spin–orbit coupling": ["1.25 (×2): empty", "1.28 (×2): empty"]}, "nearest_atoms": ["C 0.00 0.00 0.65", "Mo 0.00 -1.83 -0.02", "Mo -1.58 0.91 -0.02", "Mo 1.58 0.91 -0.02", "S -1.58 2.68 1.55", "S 1.58 2.68 1.55", "S -3.11 0.03 1.55", "S -1.53 -2.71 1.55", "S 1.53 -2.71 1.55", "S 3.11 0.03 1.55", "S -1.56 2.71 -1.56", "S 3.13 0.00 -1.56", "S 1.56 2.71 -1.56", "S -3.13 0.00 -1.56", "S 1.57 -2.71 -1.56", "S -1.57 -2.71 -1.56", "Mo 3.12 -1.80 0.01", "Mo 0.00 3.60 0.01", "Mo -3.12 -1.80 0.01"]}, {"charge": -1, "method": "HSE06", "net_spin_μB": 1, "structure": "One C lies 0.88 Å inwards from a site of S, with 3 Mo at 1.95 Å. A site of S is empty, and around it Mo–Mo is 3.15 (×2) and 3.26 Å, against 3.15 Å in the perfect sheet. The two sites are 3.10 Å apart, one above the other.", "largest_moments_μB": ["Mo 0.54", "Mo 0.52", "Mo -0.10"], "Bader_charges_e": ["C -1.17"], "one_electron_levels_in_the_gap_eV": {"HSE06": ["0.11: up, filled, 67% on Mo, 28% on S, 5% on C", "0.24: up, filled, 66% on Mo, 28% on S, 6% on C", "1.02: up, filled, 67% on Mo, 30% on S", "2.03: up, empty, 72% on Mo, 26% on S", "0.09: down, filled, 63% on Mo, 35% on S", "0.22: down, filled, 65% on Mo, 29% on S, 7% on C", "0.35: down, filled, 65% on Mo, 30% on S, 5% on C", "2.15: down, empty, 73% on Mo, 25% on S"], "r²SCAN+rVV10 with spin–orbit coupling": ["0.09: filled", "0.12: filled", "0.23 (×2): filled", "0.32: filled", "1.07: filled", "1.49: empty", "1.61: empty"]}, "charge_correction_eV": 0.75, "nearest_atoms": ["C 0.00 0.02 0.68", "Mo 0.00 -1.80 -0.02", "Mo 1.63 0.88 0.03", "Mo -1.63 0.89 0.04", "S 1.53 -2.71 1.55", "S -1.53 -2.71 1.54", "S 1.57 -2.70 -1.56", "S 1.57 2.67 -1.54", "S -1.57 -2.70 -1.56", "S -1.57 2.67 -1.54", "S 1.57 2.70 1.57", "S -1.57 2.70 1.58", "S 3.14 -0.03 -1.55", "S -3.14 -0.03 -1.55", "S 3.15 -0.01 1.58", "S -3.15 -0.01 1.59", "Mo 0.00 3.60 0.01", "Mo -3.14 -1.82 0.01", "Mo 3.14 -1.82 0.01"]}], "run_times": ["r²SCAN+rVV10 single point in our DFT code (48 atoms): 16 s on 4 vCPUs (AMD EPYC).", "r²SCAN+rVV10 rough relaxations of the search, up to eight in turn, in our DFT code, 18 runs (47 atoms): 56 to 895 s each on 4 vCPUs (AMD EPYC, Intel Xeon).", "relaxations with a learned potential, and not DFT (47 atoms): 6 s on one shared H100.", "relaxations with the learned potential PET-MAD, and not DFT (47 atoms): 129 s on 16 vCPUs (AMD EPYC).", "r²SCAN+rVV10 single point in our DFT code, 7 runs (107 to 108 atoms): 24 to 88 s each on 16 vCPUs (AMD EPYC, Intel Xeon).", "r²SCAN+rVV10 relaxation in our DFT code, 11 runs (107 atoms): 64 to 258 s each on 16 vCPUs (AMD EPYC, AMD EPYC 9755, Intel Xeon, Intel Xeon 6975P-C).", "HSE06 single point in our DFT code (108 atoms): 13 s on one H200.", "HSE06 relaxation in our DFT code, 3 runs (107 atoms): 100 to 628 s each on 16 vCPUs (AMD EPYC, Intel Xeon).", "HSE06 relaxation in our DFT code, 5 runs (107 atoms): 15 to 21 s each on one H100.", "HSE06 search for a lower electronic state in our DFT code, 5 runs (107 atoms): 30 to 39 s each on one H100.", "r²SCAN+rVV10 search for a lower electronic state in our DFT code, 5 runs (107 atoms): 197 to 1,373 s each on 16 vCPUs (AMD EPYC, Intel Xeon).", "screened hybrid single point in our DFT code (108 atoms): 22 s on one H200.", "screened hybrid single point with a search for a lower electronic state in our DFT code, 5 runs (107 atoms): 33 to 90 s each on one H100.", "rev-vdW-DF2 single point in our DFT code (108 atoms): 21 s on 16 vCPUs (AMD EPYC).", "rev-vdW-DF2 relaxation with a search for a lower electronic state in our DFT code, 5 runs (107 atoms): 77 to 358 s each on 16 vCPUs (AMD EPYC, Intel Xeon).", "r²SCAN+rVV10 spin–orbit single point in our DFT code (108 atoms): 10 s on one H200.", "r²SCAN+rVV10 spin–orbit single point with a search for a lower electronic state in our DFT code, 5 runs (107 atoms): 16 to 35 s each on one H100."]}